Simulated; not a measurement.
{"formula": "EuMnO3", "space_group": "Pnma", "property": "the elastic constants, and the bulk, shear and Young's moduli", "method": {"name": "small strains, starting from the crystal as relaxed in AM05", "program": "VASP 6.6.1", "run_in": "AM05", "as_run": ["VASP strained the relaxed crystal, in AM05."], "in_general": "The cell is strained slightly along each independent direction, its atoms are relaxed, and the elastic constants are read from the stresses, in the ground state's own method and magnetic order. The moduli are Hill's means for a dense polycrystal at 0 K. They say how a perfect crystal gives at first, and nothing of when it yields or breaks. Our DFT code, VASP or ABINIT gives the forces and stresses, and our own scripts fit the constants to them. Outside our DFT code they also relax the atoms, and they correct VASP's stress for its cutoff.", "caveats": ["The ground state's runs didn't search the filling of the open d or f shell, so a state of lower energy, perhaps with a gap, may have been missed."]}, "notes": ["VASP strained the relaxed crystal, in AM05."], "caution": "Some of these results are doubtful; see the notes after them.", "structure": {"cell": {"a": 5.374, "b": 7.564, "c": 5.346}, "sites": [["Eu", "4c", 0.0362, 0.25, 0.4928], ["Mn", "4a", 0, 0, 0], ["O", "4c", 0.4907, 0.25, 0.5654], ["O", "8d", 0.2171, 0.5348, 0.7169]], "relaxed_in": "AM05", "starting_structure": "a measured one from the Crystallography Open Database"}, "values": {"bulk_modulus_in_GPa": 161, "shear_modulus_in_GPa": 75, "Young's_modulus_in_GPa": 195}, "notes_on_the_results": {"notes": ["Elastic constants in GPa (atoms relaxed under strains of about 2%, x along a and y in the plane of a and b): C₁₁ = 230, C₁₂ = 101, C₁₃ = 115, C₂₂ = 258, C₂₃ = 138, C₃₃ = 263, C₄₄ = 89.2, C₅₅ = 65.8, C₆₆ = 93.6.", "A polycrystal, by Hill's mean: bulk modulus 161 GPa, shear modulus 75.1 GPa, Young's modulus 195 GPa, Poisson's ratio 0.30.", "A strain moves atoms by up to 0.06 Å, so a constant may depend on the strain's size."]}, "run_times": {"this_calculation": ["The learned potential PET-OMat, finite-difference Hessian to precondition DFT's relaxation, 7 runs (20 atoms): 10 to 11 s each on 4 vCPUs (AMD EPYC), summing to 72 s.", "VASP, AM05 relaxation in a fixed cell for the elastic constants, 7 runs (20 atoms, 968 k-points, spin-polarised): from 46 min (2 steps) to 6.5 h (5 steps) on 32 vCPUs, summing to 32 h.", "VASP, AM05 single point for the elastic constants (20 atoms, 968 k-points, spin-polarised): 38 min on 32 vCPUs (AMD EPYC).", "Together these used 1032 vCPU-hours."]}}